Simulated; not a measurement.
{"formula": "Fe3Pt12Al", "space_group": "P4/mmm", "property": "orbital make-up of the electronic states", "method": {"name": "r²SCAN, with Löwdin's projections of the states", "program": "our DFT code", "known_error": "In our tests on 61 crystals, our DFT code and VASP agreed within 0.05 eV on a centre and 1 point on a share nine times in ten, but another choice of orbitals often changes a share by 10 to 60% of itself, and typically moves a centre by 0.1 eV, or by 0.3 for an early metal's d and 0.7 for a metal's p."}, "notes": ["Our DFT code projects the states on free atoms' orbitals, made orthogonal by Löwdin's method, and our own script averages over energy, so counts and shares are approximate.", "A shell's centre is the mean energy of the middle 80% of its filled states, over all its element's atoms, and its marks are the means around their 10% and 90% points. Its count includes its share of the bonds, so a formally empty shell has one too.", "Energies are from the Fermi level, and states are counted down to −12 eV, or −17 for Al 3p. A shell may have gaps between its marks, so its centre is a mean and needn't be a level. Weight in a distant band can pull a mark far out, and the centre too.", "Densities of states are of both spins, and are converged to about 5%, except beside narrow peaks and in dips. Those at the Fermi level are averaged over about 0.1 eV, so beside a steep edge they take in its tail.", "The rest of the states lies in shells that aren't named, such as most elements' outer s, or in no orbital, as between the atoms. Most metals' empty p shells aren't projected on, so their neighbours' counts and shares take in part of that weight.", "These states are calculated without spin–orbit coupling, which would split Pt 5d.", "The remaining notes are on the crystal's structure and ground state.", "r²SCAN puts the magnetic metals Cr, Fe and Co too low in energy beside many of their compounds, so one that has been made can seem unstable, most of all where that element is among its competing phases.", "r²SCAN can give a metal moments that are too large, or that the real one lacks, and can choose the wrong order."], "caution": "The crystal's structure or ground state is in some doubt; see the notes after the results.", "values": {"filled_shells": {"Fe 3d": {"electrons_per_atom": 6.3, "centre_eV": -4.22, "lower_mark_eV": -6.2, "upper_mark_eV": -1.4}, "Pt 5d": {"electrons_per_atom": 9.0, "centre_eV": -3.67, "lower_mark_eV": -6.3, "upper_mark_eV": -1.1}, "Al 3p": {"electrons_per_atom": 2.1, "centre_eV": -5.09, "lower_mark_eV": -8.1, "upper_mark_eV": -1.6}}, "states_at_the_fermi_level_per_eV_per_atom": 0.69, "mean_states_per_eV_per_atom_in_ranges_from_the_fermi_level": {"−1.5 to 0 eV": 0.82, "−0.3 to 0 eV": 0.68, "0 to 0.3 eV": 0.6, "0 to 1.5 eV": 0.76}, "shares_at_the_fermi_level_percent": {"Pt 5d": 82, "Fe 3d": 9, "Al 3p": 1, "the rest": 8}, "states_at_the_fermi_level_per_eV_per_atom_of_its_element": {"Fe 3d": 0.33, "Pt 5d": 0.76, "Al 3p": 0.1}}, "structure": {"cell": {"a": 3.88, "c": 15.588}, "sites": [["Fe", "1a", 0, 0, 0], ["Fe", "2g", 0, 0, 0.2503], ["Pt", "1c", 0.5, 0.5, 0], ["Pt", "1d", 0.5, 0.5, 0.5], ["Pt", "2h", 0.5, 0.5, 0.2501], ["Pt", "4i", 0, 0.5, 0.1249], ["Pt", "4i", 0, 0.5, 0.3749], ["Al", "1b", 0, 0, 0.5]], "relaxed_in": "r²SCAN", "starting_structure": "a calculated one from the Alexandria database"}, "ground_state": {"method": "r²SCAN", "program": "our DFT code", "energy_above_hull_meV_per_atom": 3, "magnetic_order": "antiferromagnetic"}, "notes_on_the_results": {"notes": ["Within 1.5 eV of the Fermi level the density of states, per eV and atom and averaged over about 0.1 eV, is highest (1.67) at +0.75 eV. It stays above half of that from +0.53 to +0.97 eV. Within 1.5 eV of the Fermi level it is lowest (0.37) at the upper end of that range.", "The remaining notes are on the crystal's structure and ground state.", "In its magnetic order, a distortion strains the crystal by up to 0.5%, which is averaged out in the structure that is given."]}, "run_times": {"this_property": ["Our DFT code, r²SCAN single point with density of states (32 atoms, 135 k-points, 765-point k-mesh for the density of states, spin-polarised): 10 min on 16 vCPUs (AMD EPYC)."]}}